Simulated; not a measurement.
{"formula": "Li8CeS6", "space_group": "R-3", "property": "effective masses", "method": {"name": "r²SCAN without spin–orbit coupling or phonons, as the bare bands' conductivity masses, averaged over each edge's carriers at 300 K", "program": "The DFT code and BoltzTraP2 26.3.1"}, "notes": ["A carrier's mass is the harmonic mean over directions.", "The distance to the next band is the least at one k-point, among the states within 0.1 eV of the edge.", "A density-of-states mass gives the effective density of states at 300 K, and can lie under the conductivity mass where a band isn't parabolic.", "Values are capped at 50 mₑ. A heavier mass is only rough, and the interpolation's noise can make it far too light.", "Coordinates of k are in the reciprocal axes of the conventional cell.", "The remaining notes are on the crystal's structure and ground state.", "r²SCAN leaves the 4f electron of trivalent Ce at the Fermi level, which can make an insulator a metal. A partly filled 4f shell has several states in r²SCAN, and a calculation can end in one that is up to 0.1 eV per atom above the lowest.", "The gap in r²SCAN is typically 20 to 30% too narrow, by our tests."], "caution": "Some of these results are doubtful; see the notes after them.", "structure": {"cell": {"a": 6.846, "c": 19.334}, "sites": [["Li", "6c", 0, 0, 0.3376], ["Li", "18f", 0.0079, 0.351, 0.8769], ["Ce", "3a", 0, 0, 0], ["S", "18f", 0.0052, 0.3268, 0.0817]], "relaxed_in": "r²SCAN", "starting_structure": "a calculated one from the Alexandria database"}, "values": {"electron_mass_mₑ": "over 50", "electron_masses_by_direction_mₑ": {"in the ab plane": "over 50", "along c": "over 50"}, "electron_density_of_states_mass_mₑ": 42, "effective_density_of_conduction_states_at_300_K_per_cm3": 6.9e+21, "conduction_bottom_at": "zone-boundary point k = (0, 0.5, 1)", "distance_to_the_next_conduction_band_eV": 0.13, "hole_mass_mₑ": 3.2, "hole_masses_by_direction_mₑ": {"in the ab plane": 3.0, "along c": 3.5}, "hole_density_of_states_mass_mₑ": 8.0, "effective_density_of_valence_states_at_300_K_per_cm3": 5.7e+20, "valence_top_at": "near k = (0.13, −0.12, 0.02)", "distance_to_the_next_valence_band_eV": 0.0}, "ground_state": {"method": "r²SCAN", "program": "dft", "energy_above_hull_meV_per_atom": 9, "magnetic_order": "none"}, "notes_on_the_results": {"notes": ["The conduction band comes within 0.02 eV of its bottom at a point near k = (0.13, −0.12, 0.02) too.", "Electrons, whose edge lies at the zone-boundary point k = (0, 0.5, 1): 2600 mₑ in the ab plane and 13000 along c, with a harmonic mean of 3600. Their band comes within 0.02 eV of that edge at a point near k = (0.13, −0.12, 0.02), where the gap counts as direct. Their density-of-states mass, with all bands and valleys, is 42.4 mₑ. At the edge's own wavevector, the next band lies 0.18 eV higher. Among the states within 0.1 eV of the edge, that vertical distance falls to about 0.13 eV.", "HSE06 puts the conduction bottom at zone-boundary point k = (0, 0, 1.5), so the electrons' masses may differ from these.", "HSE06 puts the valence top at Γ, so the holes' masses may differ from these.", "The conduction band may be cerium's 4f, which r²SCAN misplaces.", "The remaining notes are on the crystal's structure and ground state.", "Its Ce comes out tetravalent, with no moment, which is doubtful in a compound without N, O, F or Cl: in our tests Ce was trivalent in all 30 such compounds that had a gap and a measured structure, though most of their formulas ask for that. So the real crystal, if it exists, may have moments on Ce, and then a narrower gap or none, whatever the method's usual error."], "on_the_method": {"known_error": "We have no test on bands as narrow as its electrons' and holes', whose masses depend strongly on the functional, and whose real carriers often hop as small polarons."}}, "run_times": {"this_property": ["r²SCAN single point with band energies, 3 runs (15 atoms, 50 k-points): from 5 s (bands at 1 k-point) to 10 s (bands at 40 k-points) on 4 vCPUs (AMD EPYC), summing to 21 s.", "r²SCAN single point with band energies, 4 runs (15 atoms, 50 k-points): from 9 s (bands at 281 k-points) to 14 s (bands at 320 k-points) on 16 vCPUs (AMD EPYC), summing to 48 s.", "BoltzTraP2, band interpolation and Boltzmann transport (15 atoms, 14 bands, 563 irreducible k-points): 36 s on 4 vCPUs (Intel Xeon).", "Together these used 17 vCPU-minutes."]}}